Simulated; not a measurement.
{"formula": "KNF5", "space_group": "C2/m", "property": "magnetic ground state among collinear orders", "method": {"name": "r²SCAN+rVV10", "program": "dft", "known_error": "On insulators without a U in our tests, it told rightly whether a magnet has a net moment or is an antiferromagnet in 124 of 135, missed measured ordered moments by 0.4 μB on average, and gave an order to 9 of 22 that really have none. Its competing phases and elements may have used any of our builds. Put on one zero, their energies agreed within 0.13 meV per atom in nine of ten, but about one magnetic run in fifty ended in another state."}, "notes": ["The moments are spins alone, and a site's is that within a sphere whose radius is about 0.4 of its atom's shortest bond.", "A label such as F1 counts that element's sites, in the structure's order.", "Where the moments lie on non-metals, the gap in r²SCAN+rVV10 can be far narrower than a hybrid functional's."], "caution": "Some of these results are doubtful; see the notes after them.", "values": {"magnetic_order": "ferromagnetic", "kind_of_order_is_decided_in_this_method": false, "net_moment_μB_per_formula_unit": 1.0, "magnetisation_T": 0.11, "site_moments_μB": {"F1": 0.48, "F3": 0.48}, "list_of_orders": [{"order": "spins opposed in none of the F1–F3 pairs at 3.48 Å, all at 3.64 Å and all of the F1–F1 pairs at 6.46 Å", "energy_meV_per_magnetic_atom": -0.1}, {"order": "spins opposed in all of the F1–F3 pairs at 3.48 Å, none at 3.64 Å and none of the F1–F1 pairs at 6.46 Å", "energy_meV_per_magnetic_atom": -0.1}, {"order": "spins opposed in none of the F1–F3 pairs at 3.48 Å, all at 3.64 Å and none of the F1–F1 pairs at 6.46 Å", "energy_meV_per_magnetic_atom": 0.0}, {"order": "parallel spins", "energy_meV_per_magnetic_atom": 0}]}, "structure": {"cell": {"a": 7.045, "b": 7.272, "c": 8.402, "beta": 97.17}, "sites": [["K", "4e", 0.25, 0.25, 0], ["N", "4i", 0.2145, 0, 0.4193], ["F", "4i", 0.0135, 0, 0.1171], ["F", "4i", 0.2982, 0, 0.5761], ["F", "4i", 0.4802, 0, 0.8833], ["F", "8j", 0.1942, 0.3523, 0.6428]], "relaxed_in": "r²SCAN+rVV10", "starting_structure": "a calculated one from the Alexandria database"}, "ground_state": {"method": "r²SCAN+rVV10", "program": "dft", "energy_above_hull_meV_per_atom": 28}, "notes_on_the_results": {"notes": ["By their coarse meshes of k-points, the list's energies can be several meV off.", "The lowest orders that were compared lie within 1 meV per magnetic atom of each other, so in this method the crystal would order only below about 10 K, if at all, unless other pairs of spins couple more strongly.", "The crystal's relaxation began in space group P-1 with 14 atoms in the primitive cell, and ended within 0.03 Å of the higher symmetry of space group C2/m.", "The magnetic order is undecided, since the lowest states are too close to rank with confidence. One of them has opposed spins and no net moment, and the values are for another.", "No state is clearly lower than this one, of those found from 33 collinear starts. The list's distances and energies, per magnetic atom, are from rougher runs with fewer k-points, on the structure relaxed from parallel spins. With the two compared states relaxed and with the full k-points, the best other state lies 0.1 meV per magnetic atom lower. That is so slight that parallel spins are shown by convention. In the rougher runs, an opposed order at −0.1 meV per magnetic atom has a gap in r²SCAN+rVV10 that is 0.09 eV wider than parallel spins'. The list leaves out further states, from 0.0 up. The atoms that count as magnetic here are 2/5 of the F."]}}